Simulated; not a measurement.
{"formula": "Sc2Fe3Si", "space_group": "P6_3/mmc", "property": "altermagnetism and spin splitting", "method": {"name": "r²SCAN", "program": "dft", "known_error": "Its classing of a given order agreed with a second analysis for all 137 antiferromagnets in our tests, so it is as sure as the calculated order and structure."}, "notes": ["The remaining notes are on the crystal's structure and ground state.", "r²SCAN can give a metal moments that are too large, or that the real one lacks, and can choose the wrong order."], "values": {"is_altermagnet": false, "largest_spin_moment_within_a_sphere_μB": 2.37, "best_other_order_less_best_altermagnet_meV_per_magnetic_atom": -315}, "structure": {"cell": {"a": 4.994, "c": 8.052}, "sites": [["Sc", "4f", "1/3", "2/3", 0.0607], ["Fe", "6h", 0.8297, 0.6594, 0.25], ["Si", "2a", 0, 0, 0]], "relaxed_in": "r²SCAN", "starting_structure": "a calculated one from the Materials Project"}, "ground_state": {"method": "r²SCAN", "program": "dft", "energy_above_hull_meV_per_atom": 0, "magnetic_order": "antiferromagnetic"}, "notes_on_the_results": {"notes": ["In the calculated order, spins are parallel out to 2.55 Å, and opposed in all of the Fe–Fe pairs at 4.29 Å and in none at 4.33 Å. The real crystal's pattern can be another.", "It isn't an altermagnet, since an inversion takes one spin's atoms to the other's, which makes the two spins' bands the same at every k-point. Of the orders that were searched, the best altermagnet lies 315 meV per Fe higher. That compares the best order of each sort on the structure and k-points of the search's rougher runs, and so leaves out what each gains by relaxing."]}}